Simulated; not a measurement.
{"formula": "Ba4Sn3O10", "space_group": "I4/mmm", "property": "core-level shift in X-ray photoemission", "of": {"line": "Sn 3d", "reference": "white tin, in space group 141"}, "method": {"name": "r²SCAN without spin–orbit coupling, with a core electron taken out of one atom in a supercell of 153 atoms, and the valence electrons relaxed (ΔSCF). Our own script subtracts the reference crystal's result", "program": "VASP 6.6.1, with our DFT code and pydefect 0.10.1 for a charged supercell's images", "known_error": "In our tests on 16 lines of oxides with a gap, 11 shifts were 0.4 to 1.5 eV above the measured ones, by 1.1 on average, and the others, which were Ti's and those of the narrow-gap Bi₂O₂Se, were up to 0.8 below them."}, "notes": ["The hole leaves the supercell charged. The screening part includes a correction of +0.37 eV for its periodic images, with the electrons' permittivity of 4.2 that our DFT code gives in r²SCAN.", "Counted from the valence band's top, as the known error's measurements of such crystals are too, a shift tells as much of that top as of the atom's charge. Counted from the Fermi level, as most spectra are, the line would lie higher by up to that top's real distance from the conduction band. The top is r²SCAN's, whose error differs between kinds of state, so a small shift between two crystals with unlike tops may be the functional's.", "The sites of Sn are numbered as the structure lists them, and a value without a site is the mean over its atoms.", "A positive shift is a higher binding energy than the reference's. The initial-state part is from the level's depth in the ground state, and the screening part is positive where the hole is screened less well than in the reference. Satellites, vibrations and surfaces are left out.", "The level's depth is from the crystal's own cell, and the screening part from two runs of the supercell with the same settings, with the hole and without. There the hole's atom is a species of its own, and the others may have softer PAW files.", "The reference was calculated at its measured structure.", "The remaining notes are on the crystal's structure and ground state.", "The gap of an oxide of Zn, Cd, In or tetravalent Sn in r²SCAN is often half the real one."], "values": {"binding_energy_from_the_valence_band_top_eV": 484.34, "binding_energy_shift_eV": -0.56, "initial_state_part_eV": -2.23, "screening_part_eV": 1.68, "binding_energy_from_the_valence_band_top_by_site_eV": {"Sn1": 484.44, "Sn2": 484.3}, "binding_energy_shift_by_site_eV": {"Sn1": -0.46, "Sn2": -0.6}, "initial_state_part_by_site_eV": {"Sn1": -2.13, "Sn2": -2.28}, "screening_part_by_site_eV": {"Sn1": 1.67, "Sn2": 1.68}, "counted_from": "the valence band's top", "reference_counted_from": "the Fermi level"}, "structure": {"cell": {"a": 4.143, "c": 29.83}, "sites": [["Ba", "4e", 0, 0, 0.2969], ["Ba", "4e", 0, 0, 0.4313], ["Sn", "2a", 0, 0, 0], ["Sn", "4e", 0, 0, 0.1387], ["O", "4c", 0, 0.5, 0], ["O", "4e", 0, 0, 0.0692], ["O", "4e", 0, 0, 0.2078], ["O", "8g", 0, 0.5, 0.1379]], "relaxed_in": "r²SCAN", "starting_structure": "a calculated one from the Alexandria database"}, "ground_state": {"method": "r²SCAN", "program": "our DFT code", "energy_above_hull_meV_per_atom": 0, "magnetic_order": "none"}, "run_times": {"this_property": ["Our DFT code, r²SCAN DFPT permittivity and Born charges with their ground state (17 atoms, 81 k-points, further k-points of its own for the field's response): 11 s on 16 vCPUs (AMD EPYC).", "pydefect, image-charge correction: 1 s on 4 vCPUs (Intel Xeon).", "Its runs, timed or not, include those on its reference."]}}